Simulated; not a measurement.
{"formula": "La8Co2Ag3", "space_group": "C2/m", "property": "plasma frequency and Fermi velocity", "method": {"name": "r²SCAN", "program": "The DFT code and BoltzTraP2 26.3.1", "known_error": "In our tests on 28 metals, its plasma frequencies missed the measured ones by 13% in the median and were mostly too high, most of all in the magnets Fe and FeSn, at 1.7 and 2.6 times the measured."}, "notes": ["BoltzTraP2 interpolated the bands from 9308 irreducible k-points. The sums over the Fermi surface are at 300 K, without spin–orbit coupling. The plasma frequency is Drude's, unscreened. All electrons are taken to have one mean free path λ, which isn't calculated. Correlations that make electrons heavier are left out.", "These are the figures of the magnetic order that is given, and can change much with that order.", "The remaining notes are on the crystal's structure and ground state.", "r²SCAN puts the magnetic metals Cr, Fe and Co too low in energy beside many of their compounds, so one that has been made can seem unstable, most of all where that element is among its competing phases."], "caution": "The crystal's structure or ground state is in some doubt; see the notes after the results.", "structure": {"cell": {"a": 15.589, "b": 7.454, "c": 6.735, "beta": 99.35}, "sites": [["La", "4i", 0.1887, 0, 0.3879], ["La", "4i", 0.4149, 0, 0.7078], ["La", "8j", 0.1453, 0.2437, 0.8665], ["Co", "4i", 0.2709, 0, 0.8243], ["Ag", "2a", 0, 0, 0], ["Ag", "4h", 0, 0.1787, 0.5]], "relaxed_in": "r²SCAN", "starting_structure": "a calculated one from the Alexandria database"}, "values": {"plasma_frequency_eV": 2.08, "rms_fermi_velocity_1e5_m_per_s": 2.3, "resistivity_times_mean_free_path_1e-16_ohm_m2": 28.5, "lowest_plasma_frequency_eV": 1.85, "highest_plasma_frequency_eV": 2.38, "resistivity_times_mean_free_path_along_best_axis_1e-16_ohm_m2": 23.3, "resistivity_times_mean_free_path_along_worst_axis_1e-16_ohm_m2": 33.5, "spin_polarisation_of_current_percent": -5}, "ground_state": {"method": "r²SCAN", "program": "dft", "energy_above_hull_meV_per_atom": 98, "magnetic_order": "ferromagnetic"}, "notes_on_the_results": {"notes": ["The plasma frequency is 2.38 eV at 3° from the normal to the bc plane, 1.96 at 3° from c and 1.85 along b, with a root mean square of 2.08.", "The resistivity times λ is 23.3 × 10⁻¹⁶ Ω m² at 8° from the normal to the bc plane, 30.8 at 8° from c and 33.5 along b, with a harmonic mean of 28.5.", "The mean plasma frequency is 1.43 eV for the majority spin and 1.50 eV for the minority spin, which add in squares. In these sums the two spins have 0.51 and 0.41 states per eV and atom, with root-mean-square velocities of 2.13 and 2.49 × 10⁵ m/s. With one relaxation time, the current's spin polarisation is 5%, in favour of the minority spin.", "The remaining notes are on the crystal's structure and ground state.", "DFT often gives a metal weak moments that the real one lacks, so this one's may not be real."]}, "run_times": {"this_property": ["r²SCAN single point with band energies, 32 runs (13 atoms, 256 k-points, spin-polarised): from 96 s (bands at 163 k-points) to 5.6 min (bands at 581 k-points) on 16 vCPUs, summing to 92 min.", "BoltzTraP2, band interpolation and Boltzmann transport, 4 runs (13 atoms): from 3 s (17 bands, 57 irreducible k-points) to 8 s (18 bands, 1,214 irreducible k-points) on 4 vCPUs (Intel Xeon), summing to 18 s.", "BoltzTraP2, band interpolation and Boltzmann transport, 2 runs (13 atoms, 18 bands): 29 s (3,186 irreducible k-points) and 5.2 min (9,308 irreducible k-points) on 32 vCPUs (AMD EPYC).", "Together these used 28 vCPU-hours."]}}